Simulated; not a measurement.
{"formula": "ZrIr2Zn", "space_group": "P4/mmm", "property": "Mössbauer parameters", "of": {"nucleus": "193Ir"}, "method": {"name": "r²SCAN", "program": "dft", "known_error": "These runs use's own PAW data, which differ from the ground state's."}, "notes": ["Spin–orbit coupling is left out, which can move the gradients at and beside Ir. In our tests it moved some heavy elements' by next to nothing, and Bi's in Bi₂Se₃ by over half."], "structure": {"cell": {"a": 4.179, "c": 3.551}, "sites": [["Zr", "1a", 0, 0, 0], ["Ir", "2e", 0, 0.5, 0.5], ["Zn", "1c", 0.5, 0.5, 0]], "relaxed_in": "r²SCAN", "starting_structure": "a calculated one from the Open Quantum Materials Database"}, "values": {"sites": {"Ir": {"isomer_shift_mm_per_s": 0.25, "quadrupole_splitting_mm_per_s": 3.52, "Vzz_1e21_V_per_m2": 22.7, "asymmetry": 0.18, "Vzz_axis": "along c"}}}, "ground_state": {"method": "r²SCAN", "program": "dft", "energy_above_hull_meV_per_atom": 0, "magnetic_order": "none"}, "notes_on_the_results": {"notes": ["The parameters are for atoms at rest. Velocities are for the γ ray of 73 keV. The splitting has the sign of eQVzz, for the ground level's tabulated quadrupole moment Q of +751 mb (Stone, IAEA, INDC(NDS)-0833, 2021).", "By Löwdin's projections in the DFT code, Ir's d orbitals hold 8.20 electrons, and dxy + dx²−y² − (dxz + dyz)/2 − dz² is −0.07, with z along the axis of Vzz. These counts move charge from anions to cations, so they compare only between sites with like neighbours, and to about 0.03 electron. A positive imbalance makes Vzz more positive, but uneven p orbitals, which aren't counted, often outweigh it.", "The isomer shift is against Ir metal, from the density at the nucleus by a straight line that is fitted to the measured shifts of 7 sites. So few sites make the known error itself unsure, and five of them are complex ions, which we calculated in salts of our own choice."]}, "run_times": {"this_property": ["r²SCAN single point with electric field gradients (4 atoms, 15,884 k-points): 2.4 min on 4 vCPUs (Intel Xeon).", "r²SCAN single point with electric field gradients on a coarser k-mesh as a check (4 atoms, 6,300 k-points): 18 s on 4 vCPUs (Intel Xeon).", "r²SCAN single point (4 atoms, 3,146 k-points): 16 s on 4 vCPUs (AMD EPYC).", "Together these used 12 vCPU-minutes."]}}